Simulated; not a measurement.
{"formula": "CaTa2O6", "space_group": "Pnma", "property": "band gap under pressure", "method": {"name": "r²SCAN, from cells of slightly less and more volume with the shape and atoms relaxed, at 0 K", "program": "dft", "known_error": "In our tests of r²SCAN on nine mostly stiff crystals without moments, the gap's dE/d ln V was on average 1.0 eV from the measured one and its dE/dP 7 meV per GPa, though a soft crystal's error per GPa can be many times that."}, "notes": ["The slopes leave out spin–orbit coupling, which can change them.", "The remaining notes are on the crystal's structure and ground state.", "In a wide-gap oxide of Ti, V, Nb, Ta, Mo or W, the gap in r²SCAN is typically 0 to 15% below the measured edge of absorption, by our tests."], "structure": {"cell": {"a": 11.093, "b": 7.505, "c": 5.363}, "sites": [["Ca", "4c", 0.0419, 0.25, 0.0416], ["Ta", "8d", 0.1411, 0.5056, 0.538], ["O", "4c", 0.1449, 0.25, 0.4479], ["O", "4c", 0.378, 0.25, 0.1631], ["O", "8d", 0.0241, 0.5406, 0.2712], ["O", "8d", 0.2122, 0.061, 0.8704]], "relaxed_in": "r²SCAN", "starting_structure": "a measured one from the Crystallography Open Database"}, "values": {"gap_slope_with_pressure_meV_per_GPa": 28.2, "gap_slope_with_log_volume_eV": -3.95, "least_direct_gap_slope_with_log_volume_eV": -3.86, "hydrostatic_bulk_modulus_GPa": 140}, "ground_state": {"method": "r²SCAN", "program": "dft", "energy_above_hull_meV_per_atom": 0, "band_gap_eV": 4.09, "band_gap_with_spin_orbit_eV": 4.06, "magnetic_order": "none"}, "notes_on_the_results": {"notes": ["With 2% less and more volume (steps of 0.02 in ln V), and the shape and atoms relaxed, the pressure changes by +2.97 and −2.65 GPa, which is a bulk modulus of 140 GPa. Each 1% of volume changes a by 0.30%, b by 0.27% and c by 0.43%.", "The r²SCAN gap changes by +80 meV when squeezed and by −78 meV when stretched, so dE/d ln V is −3.95 eV and dE/dP is 28.2 meV per GPa.", "The least direct gap changes by +76 meV when squeezed and by −78 meV when stretched, so its dE/d ln V is −3.86 eV and its dE/dP is 27.6 meV per GPa."]}, "run_times": {"this_property": ["r²SCAN relaxation in a fixed cell, 6 runs (36 atoms, 96 k-points): from 43 s (5 steps) to 2.9 min (7 steps) on 16 vCPUs (AMD EPYC), summing to 8.0 min.", "r²SCAN single point with band energies, 3 runs (36 atoms, 24 k-points, bands at 29 k-points): 13 to 18 s each on 16 vCPUs, summing to 48 s.", "Together these used 2.3 vCPU-hours."]}}